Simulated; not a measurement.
{"formula": "Cu3Ag", "space_group": "Pm-3m", "property": "lattice thermal conductivity", "of": {"temperature_K": 300}, "method": {"name": "the phonons' Boltzmann equation with three-phonon, four-phonon and isotope scattering but none by electrons, and wave-like tunnelling between branches, on forces from r²SCAN", "program": "The DFT code, phono3py 4.13 and FourPhonon 1.3, with our own scripts for the force constants", "known_error": "In our test on six metals, against the lattice's part in published calculations that have the electrons' scattering, three came within 15% and three were about 2 to 4 times too high, and four carbides and nitrides that we checked for their high values were 4 to 9 times too high."}, "notes": ["The conductivity is the ordered model's. Scattering by disorder is left out, so the disordered alloy's may be several times lower, above all where it mixes unlike masses.", "The conductivity is a mean over directions, for the perfect lattice as it is at 0 K, whether or not that survives to this temperature.", "The force constants were fitted to the forces in 72 randomly displaced supercells, without the long-range forces of Born charges, which need a gap.", "In r²SCAN the crystal has no gap, or one of under 0.1 eV. Heat that electrons carry, which is most of a good metal's, is left out, and so is their scattering of phonons. In our test, InAs, InSb and black phosphorus, whose calculated gaps are under 0.1 eV, came within 13% of their measured conductivities. Cu, TiC and θ-TaN came within 15% of the lattice's part in published calculations that have that scattering, but W was 4 times as high. Al was about 2 to 3.5 times as high as published even without it. TiN, HfN, TaC and NbC, which were checked for their high values, were 4 to 9 times as high as published lattice parts.", "The strongest bonds set the cubic forces' share, which says little of a loosely held atom.", "The carriers' medians are weighted by the heat that each mode carries, and that of the free path needn't be the product of the other two. These medians follow whichever modes still carry the heat, so more scattering can raise them.", "Branches are counted from the lowest at each wavevector.", "The phonons' mesh has 3,375 wavevectors, and a listed mode's share of the heat is that of all its equivalent wavevectors together. The modes nearest Γ also stand for the longer waves that the mesh misses, so their shares, and those of the lowest frequencies, depend on the mesh.", "Tunnelling between branches is in the conductivity, and is left out of the shares of the heat and of the medians. Tunnelling isn't calculated again for any figure in grains, with one isotope or without four-phonon scattering.", "The grains' walls are taken to scatter every phonon.", "The heat capacity and the diffusivity too are the vibrations' alone.", "The supercells' electrons are smeared by 0.2 eV, which weakens any anomaly that comes from the Fermi surface.", "Wavevectors q are in the reciprocal axes of the conventional cell."], "caution": "The crystal's structure or ground state is in some doubt; see the notes after the results.", "structure": {"cell": {"a": 3.727}, "sites": [["Cu", "3c", 0, 0.5, 0.5], ["Ag", "1a", 0, 0, 0]], "relaxed_in": "r²SCAN", "starting_structure": "an ordered model of a disordered alloy, made by putting other elements into a structure from the Materials Project or the Crystallography Open Database and relaxing it with the learned potential PET-OMat"}, "values": {"conductivity_W_per_m_K": 3.9, "isotopically_pure_conductivity_W_per_m_K": 3.9, "conductivity_in_100_nm_grains_W_per_m_K": 3.2, "lattice_thermal_diffusivity_mm2_per_s": 1.3, "isochoric_heat_capacity_MJ_per_m3_K": 3.06, "heat_carriers": {"median_free_path_nm": 6.7, "median_speed_km_per_s": 2.4, "median_lifetime_ps": 2.6, "percent_of_heat_capacity_that_carries_half_the_heat": 2.8}, "frequency_below_which_heat_is_carried_cm-1": {"50%": 75, "90%": 153}, "percent_of_heat_by_frequency_cm-1": {"0 to 20": 4, "20 to 40": 20, "40 to 60": 15, "60 to 80": 15, "80 to 100": 13, "100 to 120": 12, "120 to 140": 7, "140 to 160": 5, "160 to 180": 3, "180 to 200": 2, "over 200": 3}, "percent_of_heat_by_branch": {"1": 22, "2": 19, "3": 30, "4": 4, "5": 9, "6": 6, "7 to 12": 10}, "modes_that_carry_the_most_heat": [{"branch": 3, "at": "q = (1/15, 0, 0)", "equivalent_wavevectors": 6, "frequency_cm-1": 25, "speed_km_per_s": 4.2, "lifetime_ps": 70, "percent_of_heat": 9.0}, {"branch": 3, "at": "q = (1/15, 1/15, 0)", "equivalent_wavevectors": 12, "frequency_cm-1": 40, "speed_km_per_s": 4.6, "lifetime_ps": 15, "percent_of_heat": 3.9}, {"branch": 1, "at": "q = (2/15, 1/15, 0)", "equivalent_wavevectors": 24, "frequency_cm-1": 27, "speed_km_per_s": 2.8, "lifetime_ps": 16, "percent_of_heat": 2.4}, {"branch": 3, "at": "q = (2/15, 1/15, 0)", "equivalent_wavevectors": 24, "frequency_cm-1": 61, "speed_km_per_s": 4.4, "lifetime_ps": 6.2, "percent_of_heat": 2.3}, {"branch": 3, "at": "q = (2/15, 1/15, 1/15)", "equivalent_wavevectors": 24, "frequency_cm-1": 69, "speed_km_per_s": 4.5, "lifetime_ps": 4.4, "percent_of_heat": 1.6}, {"branch": 2, "at": "q = (1/15, 0, 0)", "equivalent_wavevectors": 6, "frequency_cm-1": 16, "speed_km_per_s": 2.7, "lifetime_ps": 28, "percent_of_heat": 1.5}, {"branch": 1, "at": "q = (1/15, 0, 0)", "equivalent_wavevectors": 6, "frequency_cm-1": 16, "speed_km_per_s": 2.7, "lifetime_ps": 28, "percent_of_heat": 1.5}, {"branch": 2, "at": "q = (1/15, 1/15, 0)", "equivalent_wavevectors": 12, "frequency_cm-1": 23, "speed_km_per_s": 2.7, "lifetime_ps": 16, "percent_of_heat": 1.5}], "heat_capacity_weighted_anharmonic_linewidth_percent_of_frequency": 3.4, "cubic_forces_at_classical_thermal_displacements_percent_of_harmonic": 19, "four_phonon_percent_of_heat_carrying_phonons_scattering": 13, "tunnelling_percent_of_conductivity": 6}, "ground_state": {"method": "r²SCAN", "program": "dft", "energy_above_hull_meV_per_atom": 101, "magnetic_order": "none"}, "notes_on_the_results": {"notes": ["The conductivity would be 16% higher without four-phonon scattering, and 1% lower in the relaxation-time approximation.", "Our own correction for the longest sound waves, which phono3py's mesh samples poorly, gives 8% of the conductivity.", "A separate calculation of its harmonic spectrum, by frozen waves, found no imaginary mode at its own wavevectors.", "The remaining notes are on the crystal's structure and ground state.", "Another structure of this formula, one from OQMD in space group P4/nmm, lies 43 meV per atom below the crystal."]}, "run_times": {"this_property": ["Drawing of randomly displaced supercells: 1 s on 4 vCPUs (Intel Xeon).", "r²SCAN single point, 70 runs: from 12 s (20 atoms, 60 k-points) to 88 s (32 atoms, 150 k-points) on 16 vCPUs (AMD EPYC), summing to 29 min.", "r²SCAN single point, 6 runs (16 atoms): from 24 s (4×4×4 k-mesh) to 33 s (84 k-points) on 4 vCPUs (AMD EPYC), summing to 2.8 min.", "phono3py and FourPhonon, phonon Boltzmann transport with three-phonon scattering and randomly sampled four-phonon processes, after a fit of force constants to given forces (4 atoms, 3,375 three-phonon q-points): 86 s on 16 vCPUs (AMD EPYC).", "Together these used 8.3 vCPU-hours."]}}